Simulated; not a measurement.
{"formula": "Co4Ni7Cu", "space_group": "P-3m1", "property": "magnetocrystalline anisotropy and orbital moments", "method": {"name": "r²SCAN with spin–orbit coupling, in the projected form, by second variation, summed by tetrahedra", "program": "dft", "known_error": "On 20 ferromagnetic metals in our tests, given their measured structures and orders, it had the measured easy direction for 16 and the anisotropy constant within a factor of two for 10, but another order can reverse its sign. r²SCAN has no unique form for spins that can tilt. On 60 random magnets with small cells, in the DFT code but with smearing, older PAW data and coarser k-meshes, the spin–orbit part in its multicollinear form, which we trust less, differed from the projected form's by a median of 21%, and had the other sign for 6. In the projected form, second variation came within 10% of self-consistent runs for 56 of the 58 of those that had both."}, "notes": ["These values belong to the calculated collinear order, which may well not be the real one, and another order would have others.", "The anisotropy field is 2K/M, the magnetic hardness is √(K/μ₀M²), and the bound on the energy product is for a coercivity as large as that field.", "The anisotropy is for 0 K, and includes the dipolar energy. We haven't tested the orbital moments against measurements.", "An element's sites are numbered as they come in the structure.", "The remaining notes are on the crystal's structure and ground state.", "r²SCAN puts the magnetic metals Cr, Fe and Co too low in energy beside many of their compounds, so one that has been made can seem unstable, most of all where that element is among its competing phases.", "r²SCAN can give a metal moments that are too large, or that the real one lacks, and can choose the wrong order."], "caution": "The crystal's structure or ground state is in some doubt; see the notes after the results.", "values": {"anisotropy_constant_MJ_per_m3": 0.86, "anisotropy_energy_meV_per_magnetic_atom": 0.062, "easy_axis": "c", "direction_is_clear_of_the_k_point_error": true, "anisotropy_field_T": 1.9, "magnetic_hardness_parameter": 0.93, "bound_on_the_energy_product_kJ_per_m3": 248, "spin_magnetisation_T": 1.12, "orbital_moments_μB": {"spins along c": {"Co1": 0.078, "Co2": 0.079, "Ni1": 0.048, "Ni2": 0.05, "Ni3": 0.046, "Ni4": 0.049}, "spins along a": {"Co1": 0.079, "Co2": 0.078, "Ni1": 0.043, "Ni2": 0.046, "Ni3": 0.044, "Ni4": 0.046}}}, "structure": {"cell": {"a": 2.458, "c": 24.39}, "sites": [["Co", "2d", "1/3", "2/3", 0.0833], ["Co", "2d", "1/3", "2/3", 0.3324], ["Ni", "1a", 0, 0, 0], ["Ni", "2c", 0, 0, 0.2495], ["Ni", "2d", "1/3", "2/3", 0.5853], ["Ni", "2d", "1/3", "2/3", 0.8339], ["Cu", "1b", 0, 0, 0.5]], "relaxed_in": "r²SCAN", "starting_structure": "a calculated one from the Alexandria database"}, "ground_state": {"method": "r²SCAN", "program": "dft", "energy_above_hull_meV_per_atom": 29, "magnetic_order": "ferromagnetic", "kind_of_order_is_decided_in_this_method": false}, "notes_on_the_results": {"notes": ["Spin–orbit coupling is added to the collinear state by second variation. In r²SCAN the spin moments within atomic spheres are Co1 1.98, Co2 1.99, Ni1 0.76, Ni2 0.77, Ni3 0.69, Ni4 0.77 μB. The magnetic atoms are taken to be those of Co1, Co2, Ni1, Ni2, Ni3 and Ni4.", "The easy axis is c. Spins at right angles to it, along a, cost 0.062 meV per magnetic atom more, so K = 0.86 MJ/m³, to within about 0.05 from the k-points and how they are summed.", "In meV per magnetic atom, the energy along a less that along c is made of +0.076 from spin–orbit coupling in second variation with smearing, −0.001 from removing the smearing and −0.013 from the dipolar fields between the atoms (without a sample's shape). Half the change in each element's spin–orbit energy is Co +0.029, Ni +0.047, Cu +0.000. That splits what two elements cause together equally between them, and would add up to the first part if second order were exact.", "Orbital moments are means over a site's atoms, projected on orthogonalised (Löwdin) atomic orbitals, in second variation, and positive where parallel to the atom's spin.", "The dipolar part is summed over the spin density of the run without spin–orbit coupling. It leaves out each atom's field on itself, taking an atom to be all the points that lie nearest to it.", "In its projected form, r²SCAN sees the spin density only along the direction that is being tested, so a tilt of the spins away from that direction has no exchange field.", "The finest k-mesh has 3,528 points. The directions' energies are summed on it by tetrahedra, which have no smearing but converge more slowly with the k-mesh. The density, the spin and orbital moments and the elements' shares have a Gaussian smearing of 0.1 eV. The PAW data and the cutoff, of 561 eV, are the defaults of the DFT code.", "The remaining notes are on the crystal's structure and ground state.", "The magnetic order is undecided, since the lowest states are too close to rank with confidence."]}, "run_times": {"this_property": ["r²SCAN single point (12 atoms, 441 k-points, spin-polarised): 42 s on 4 vCPUs (Intel Xeon).", "NumPy and SciPy, dipolar sum over the spin density: 8 s on 4 vCPUs (Intel Xeon).", "r²SCAN single point with force-theorem magnetic anisotropy, continued from the converged state (12 atoms, 441 k-points, 3,528-point k-mesh for the non-self-consistent bands, spin-polarised): 7.7 min on 4 vCPUs (Intel Xeon).", "Together these used 34 vCPU-minutes."]}}